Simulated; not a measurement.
{"formula": "C24H30N6O6S4", "space_group": "P-1", "property": "effective masses", "method": {"name": "r²SCAN+rVV10 without spin–orbit coupling or phonons, as the bare bands' conductivity masses, averaged over each edge's carriers at 300 K", "program": "The DFT code and BoltzTraP2 26.3.1"}, "notes": ["A carrier's mass is the harmonic mean over directions.", "The distance to the next band is the least at one k-point, among the states within 0.1 eV of the edge.", "A density-of-states mass gives the effective density of states at 300 K, and can lie under the conductivity mass where a band isn't parabolic.", "Values are capped at 50 mₑ. A heavier mass is only rough, and the interpolation's noise can make it far too light.", "Coordinates of k are in the reciprocal axes of the conventional cell.", "The remaining notes are on the crystal's structure and ground state.", "In a crystal of molecules, the gap in r²SCAN+rVV10 was typically 35 to 45% narrower than by G₀W₀ in our tests."], "values": {"electron_mass_mₑ": 6.6, "electron_masses_by_direction_mₑ": {"at 2° from a": 2.4, "at 7° from b": 25, "normal to the ab plane": "over 50"}, "electron_density_of_states_mass_mₑ": 5.6, "effective_density_of_conduction_states_at_300_K_per_cm3": 3.3e+20, "conduction_bottom_at": "zone-boundary point k = (0.5, 0, −0.5)", "distance_to_the_next_conduction_band_eV": 0.48, "hole_mass_mₑ": "over 50", "hole_masses_by_direction_mₑ": {"at 14° from [1−10]": "over 50", "at 4° from [110]": "over 50", "normal to the ab plane": "over 50"}, "hole_density_of_states_mass_mₑ": 14, "effective_density_of_valence_states_at_300_K_per_cm3": 1.4e+21, "valence_top_at": "Γ", "distance_to_the_next_valence_band_eV": 0.86}, "structure": {"cell": {"a": 6.058, "b": 7.22, "c": 15.892, "alpha": 96.37, "beta": 92.34, "gamma": 94.37}, "sites": [["C", "2i", 0.0026, 0.4899, 0.4544], ["C", "2i", 0.0371, 0.2532, 0.086], ["C", "2i", 0.1133, 0.4223, 0.316], ["C", "2i", 0.0921, 0.519, 0.7001], ["C", "2i", 0.1679, 0.4283, 0.4036], ["C", "2i", 0.2325, 0.0357, 0.7322], ["C", "2i", 0.2808, 0.9594, 0.6517], ["C", "2i", 0.35, 0.8895, 0.3292], ["C", "2i", 0.3944, 0.1507, 0.7813], ["C", "2i", 0.3955, 0.8129, 0.2486], ["C", "2i", 0.4675, 0.0711, 0.4699], ["C", "2i", 0.4886, -0.0032, 0.6198], ["H", "2i", 0.0313, 0.5351, 0.0838], ["H", "2i", 0.0904, 0.981, 0.091], ["H", "2i", 0.07, 0.0079, 0.7563], ["H", "2i", 0.1777, 0.5103, 0.7603], ["H", "2i", 0.1542, 0.8706, 0.6128], ["H", "2i", 0.2222, 0.3766, 0.2668], ["H", "2i", 0.1879, 0.8582, 0.3535], ["H", "2i", 0.2573, 0.9077, 0.9282], ["H", "2i", 0.276, 0.667, 0.9132], ["H", "2i", 0.2949, 0.4565, 0.0917], ["H", "2i", 0.2689, 0.7246, 0.2097], ["H", "2i", 0.3164, 0.1207, 0.0647], ["H", "2i", 0.3243, 0.39, 0.4288], ["H", "2i", 0.2919, 0.0927, 0.4762], ["H", "2i", 0.4374, 0.7951, 0.5098], ["O", "2i", 0.0954, 0.2299, 0.8895], ["O", "2i", 0.4181, 0.4504, 0.8885], ["O", "2i", 0.455, 0.1516, 0.9441], ["N", "2i", 0.1278, 0.4261, 0.0846], ["N", "2i", 0.1653, 0.1112, 0.0892], ["N", "2i", 0.182, 0.7775, 0.9128], ["S", "2i", 0.2193, 0.4557, 0.6082], ["S", "2i", 0.3369, 0.2523, 0.8835]], "relaxed_in": "r²SCAN+rVV10", "starting_structure": "a measured one from the Crystallography Open Database"}, "ground_state": {"method": "r²SCAN+rVV10", "program": "dft", "energy_above_hull_meV_per_atom": 154, "magnetic_order": "none"}, "notes_on_the_results": {"notes": ["Electrons, whose edge lies at the zone-boundary point k = (0.5, 0, −0.5): 2.43 mₑ at 2° from a, 25.0 at 7° from b and 5700 normal to the ab plane, with a harmonic mean of 6.65. Their density-of-states mass, with all bands and valleys, is 5.58 mₑ. At the edge's own wavevector, the next band lies 0.57 eV higher. Among the states within 0.1 eV of the edge, that vertical distance falls to about 0.48 eV.", "Holes, whose edge lies at Γ: 52 mₑ at 14° from [1−10], 77 at 4° from [110] and 4800 normal to the ab plane, with a harmonic mean of 92. Their density-of-states mass, with all bands and valleys, is 14.4 mₑ. At the edge's own wavevector, the next band lies 0.96 eV lower. Among the states within 0.1 eV of the edge, that vertical distance falls to about 0.86 eV."], "on_the_method": {"known_error": "We have no test on crystals of molecules or on bands as narrow as its electrons' and holes', whose masses depend strongly on the functional, and whose real carriers often hop as small polarons."}}, "run_times": {"this_property": ["r²SCAN+rVV10 single point with band energies, 4 runs (70 atoms, 16 k-points): from 24 s (bands at 42 k-points) to 2.2 min (bands at 320 k-points) on 16 vCPUs, summing to 5.5 min.", "BoltzTraP2, band interpolation and Boltzmann transport (70 atoms, 2 bands, 288 irreducible k-points): 3 s on 4 vCPUs (AMD EPYC).", "Together these used 88 vCPU-minutes."]}}